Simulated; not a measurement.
{"step": "CH3OH* → CH3O* + H*", "covered_by": "CH2CHCH2*, 3 in the cell, or 2.7 a nm²", "face": "Mo(321)", "about": "Part of a network of reactions for the thermal atomic layer deposition of Mo on itself. The slab was cut from the crystal at rev-vdW-DF2's lattice (a = 3.149 Å), and is 8.2 Å thick, with its lowest 45% of atoms held. It has narrow (110) terraces, between close-packed steps. In rev-vdW-DF2's tests of this slab with Cl, CO and an adatom, a finer k-mesh than the energies' moved an energy of adsorption by up to 0.02 eV (0.9%), a wider cell (where the site was the same) by 0.010 eV (0.5%), and more held layers by 0.007 eV (0.4%), where the percentages are of those energies' mean size.", "method": "Plane-wave PAW DFT in our DFT code. rev-vdW-DF2 made the structures and vibrations, from starts that learned potentials proposed, and r²SCAN+rVV10, optB88-vdW and RPBE are single points on those structures. optB88-vdW is close kin to rev-vdW-DF2, so their agreement shows little. RPBE has no dispersion, so it binds large fragments too weakly, to the slab and to each other. A star marks what is adsorbed. Energies are electronic, with no zero-point energy unless they say so. PET-MAD ran with D3 dispersion. The slab is Mo66, with its lowest 30 atoms held, in a cell of 1.11 nm² by 25 Å, with a dipole correction. Its k-mesh is 2×2 shifted for structures and 3×3 for energies, which are extrapolated from a Gaussian smearing of 0.2 eV. Each energy had a search for lower electronic states. rev-vdW-DF2's also tested for a magnet, and the other methods have spin only where it found one. In a bond or a structure the slab's atoms are marked (s) and the layer's (l), and z is from the slab's highest atom under the layer alone. Atoms count as bonded within 1.22 times the sum of their covalent radii plus 0.1 Å, and hollows of different stacking aren't told apart. Wavenumbers are with the slab held still, so by the reduced mass the stretch of a bond to one of its atoms is too low, by up to about half where that atom is much the lighter. The layer is held still too, so the stretch of a heavy atom's bond to one of its light atoms can be several times too low. The layer's copies are spectators, and whatever the equation names is added to them. Every structure has that same count, which stay whole on the slab but are arranged anew, and its energy is taken against the layer alone, as its own search arranged it, which needn't be the lowest way. What is added can squeeze the spectators into the rest of a small cell, which can cost more than on a wide face at this coverage. Only a metal atom that is added, bare or in a complex, may bond to spectators, and not if one of its ligands is their like. Any other bond to one counts as another species, and so as another step. Whether such a layer would form, or last at a process's temperature, isn't tested here. Each reactant and product is at its lowest found, in a cell of its own with the whole layer.", "the_layer_alone_in_rev-vdW-DF2": {"copies_by_their_bonds": {"C to 1 Mo; C to 2 Mo; C to 3 Mo; H to 1 Mo (×2)": 3}}, "search": "The learned potential PET-MAD began 18 scans and 40 guesses with the bonds half made, tried tops in 112 further arrangements of the spectators, and refined the lowest. DFT tried 3 of its lowest paths, and a lower one may exist. Moves between sites, of the spectators too, are taken to be faster than the step.", "known_errors": ["Against 15 barriers of small molecules on Ru, Rh, Ir and NiAl, derived from measurements (three are those of functionals that match molecular beams, one of them RPBE), the mean absolute error was 0.41 eV (46% of the mean size) in rev-vdW-DF2, 0.50 (55%) in r²SCAN+rVV10, 0.35 (39%) in optB88-vdW and 0.16 (18%) in RPBE. On average rev-vdW-DF2 put the 7 from the gas 0.56 eV (77%) too low, the 5 splittings on the surface 0.29 eV (31%) too low and the 3 recombinations 0.28 eV (22%) too high. In rev-vdW-DF2, 29 differences between them of over 0.2 eV (0.87 on average) were 58% off, and 86% had the right sign. So rev-vdW-DF2 missed our pass mark (0.2 eV and 25%, with differences under 50% off and 85% right in sign). RPBE met it. Trends between faces are barely tested. No measured case had a halogen, a precursor or a large ligand, or was on Mo or a silicide.", "That check is of clean faces. Among spectators only two values were checked, water's binding among O on Ru and CO's barrier to burning among O on Rh (with 0.44 of a layer, against the measured 0.5), and the mean absolute error was 0.18 eV (20% of the mean size) in rev-vdW-DF2, 0.33 (37%) in r²SCAN+rVV10, 0.18 (21%) in optB88-vdW and 0.27 (30%) in RPBE. These are too few for a pass.", "A lower arrangement may exist. A fragment that is no step's reactant has seldom had such a start.", "Of 161 random states and tops on covered faces, a search twice as long from another seed found one lower by over 0.1 eV for 29 (18%), by 1.12 eV at most, and only a higher one for 25. It found one for 1 of the 2 that had none.", "In 14 random cases with no spin in the narrower cells, VASP's r²SCAN+rVV10 gave the saddles' heights over their two ends within 0.008 eV of this program's on average (1.0% of their mean size), and 0.04 eV at worst."], "outcome": "The top is a saddle that was converged on DFT's forces, with a negative curvature along its mode. DFT relaxations from its two sides gave the structures before and after it. Those could stop at 0.05 eV/Å, so either may be a shelf and no true minimum.", "top_above_the_reactants_eV": {"covered": {"rev-vdW-DF2": 0.18, "r²SCAN+rVV10": 0.25, "optB88-vdW": 0.11, "RPBE": 0.13, "range": "0.14 eV, 84% of their mean size (0.14 eV without RPBE)"}, "clean": {"rev-vdW-DF2": 0.3, "r²SCAN+rVV10": 0.37, "optB88-vdW": 0.32, "RPBE": 0.43}}, "top_above_the_free_molecule_eV": {"covered": {"rev-vdW-DF2": -0.56, "r²SCAN+rVV10": -0.63, "optB88-vdW": -0.66, "RPBE": 0.24, "range": "0.90 eV, 172% of their mean size (0.10 eV without RPBE)", "signs": "differ, but only by RPBE's"}, "clean": {"rev-vdW-DF2": -0.74, "r²SCAN+rVV10": -0.83, "optB88-vdW": -0.73, "RPBE": -0.03}}, "top_above_the_products_eV": {"covered": {"rev-vdW-DF2": 1.93, "r²SCAN+rVV10": 2.06, "optB88-vdW": 1.81, "RPBE": 1.62, "range": "0.44 eV, 24% of their mean size (0.25 eV without RPBE)"}, "clean": {"rev-vdW-DF2": 2.03, "r²SCAN+rVV10": 2.23, "optB88-vdW": 2.09, "RPBE": 2.12}}, "reaction_energy_eV": {"covered": {"rev-vdW-DF2": -1.75, "r²SCAN+rVV10": -1.81, "optB88-vdW": -1.7, "RPBE": -1.49, "range": "0.32 eV, 19% of their mean size (0.11 eV without RPBE)", "signs": "agree"}, "clean": {"rev-vdW-DF2": -1.73, "r²SCAN+rVV10": -1.87, "optB88-vdW": -1.78, "RPBE": -1.7}}, "rise_of_the_top_from_the_clean_face_eV": {"rev-vdW-DF2": 0.18, "r²SCAN+rVV10": 0.2, "optB88-vdW": 0.07, "RPBE": 0.27, "range": "0.20 eV, 111% of their mean size (0.13 eV without RPBE)", "signs": "agree"}, "rates": {"about": "By transition-state theory, at kT/h over the highest in free energy of the top and the two sides, with no tunnelling, diffusion or count of equivalent paths. Where two fragments meet, a constant is per site, and is to be multiplied by both coverages. The adsorbate's atoms vibrate harmonically on a rigid slab, with imaginary modes and those under 50 cm⁻¹ raised to that, which understates the entropy of what is loosely bound. They leave out the layer's own vibrations and the entropy of its arrangements.", "°C": [200, 300, 400], "forward": {"rev-vdW-DF2_zero_point_change_to_the_top_eV": -0.18, "rev-vdW-DF2_prefactor_over_the_top_at_300_°C_per_s": "8.1e+12", "log10_rate_constant_per_s": {"rev-vdW-DF2": [12.8, 12.9, 12.9], "r²SCAN+rVV10": [12.0, 12.2, 12.4], "optB88-vdW": [13.0, 13.1, 13.1], "RPBE": [13.0, 13.1, 13.1], "range": [1.0, 0.9, 0.7], "range_without_RPBE": [1.0, 0.9, 0.7]}}, "backward": {"rev-vdW-DF2_zero_point_change_to_the_top_eV": -0.06, "rev-vdW-DF2_prefactor_over_the_top_at_300_°C_per_s": "7.6e+12", "log10_rate_constant_per_s": {"rev-vdW-DF2": [-7.1, -3.5, -1.0], "r²SCAN+rVV10": [-8.5, -4.7, -2.0], "optB88-vdW": [-6.4, -2.9, -0.5], "RPBE": [-4.1, -1.0, 1.1], "range": [4.4, 3.7, 3.1], "range_without_RPBE": [2.1, 1.8, 1.5]}}, "from_the_gas": {"about": "Of an ideal gas that is trapped at every collision, and then either leaves or takes this step, on 15 sites a nm². It assumes a free way to where the path begins, which may be a ready hole in the layer, so the real chance may be orders of magnitude lower.", "collisions_per_site_and_s_at_10_Pa": [14000.0, 13000.0, 12000.0], "log10_chance_per_collision_if_the_way_in_is_free": {"rev-vdW-DF2": [0.0, 0.0, 0.0], "r²SCAN+rVV10": [0.0, 0.0, 0.0], "optB88-vdW": [0.0, 0.0, 0.0], "RPBE": [-5.5, -5.1, -4.8], "range": [5.5, 5.1, 4.8], "range_without_RPBE": [0.0, 0.0, 0.0]}}}, "in_rev-vdW-DF2": {"apart": {"CH3OH*": "O to 2 Mo", "CH3O*": "O to 2 Mo", "H*": "H to 3 Mo"}, "along_the_path": {"before": {"eV_against_the_top_on_the_structures_mesh": -0.15, "parting_O5–H6_Å": 1.03, "bonded": "O to 2 Mo"}, "top": {"eV_against_the_top_on_the_structures_mesh": 0.0, "parting_O5–H6_Å": 1.27, "bonded": "O to 2 Mo; H to 1 Mo"}, "after": {"eV_against_the_top_on_the_structures_mesh": -1.46, "parting_O5–H6_Å": 2.68, "bonded": "O to 2 Mo; H to 3 Mo"}}, "at_the_top": {"bonds_to_the_slab_Å": {"O5–Mo(s)": [2.24, 2.34], "H6–Mo(s)": [2.16]}, "own_bonds_Å": {"C1–H2": 1.1, "C1–H3": 1.1, "C1–H4": 1.1, "C1–O5": 1.44}, "bader_charge_e": -0.42, "bader_charges_e": {"C1": 0.45, "H2": 0.02, "H3": 0.02, "H4": 0.02, "O5": -1.08, "H6": 0.15}, "work_function_eV": {"the_layer_alone": 3.6, "with_it": 3.42}, "wavenumbers_cm-1": "1292i 115 130 151 248 263 300 562 936 1066 1126 1180 1392 1428 1436 2930 2996 3026", "to_the_nearest_spectators_Å": ["H2–H(l) 2.26", "O5–C(l) 3.23", "H3–H(l) 3.30"], "structure_Å": "C1 0.00 0.00 2.54; H2 -0.54 -0.70 3.20; H3 1.08 -0.09 2.71; H4 -0.32 1.03 2.76; O5 -0.29 -0.30 1.16; H6 0.36 0.49 0.41; Mo(s) -2.36 -0.47 0.10; Mo(s) -0.16 -2.21 -0.01; Mo(s) -0.25 0.33 -1.65; H(l) -2.57 -1.58 2.76; C(l) 0.61 -3.31 1.92; H(l) 3.24 2.41 2.73"}}, "notes": ["In RPBE the reactant lies above the free molecule at this structure, so barriers and rates from that state mean little there."], "doubts": ["The barrier to getting through the layer from the gas has no estimate here, and may be what limits this step."], "run_times": ["a search for a fragment's layers with the learned potential PET-MAD (162 atoms): 6,556 s on 16 vCPUs (AMD EPYC).", "anneals by molecular dynamics, and relaxations with a learned potential, and not DFT (90 atoms): 117 s on one shared H100.", "relaxations with a learned potential, and not DFT (90 atoms): 1 s on one shared H100.", "rev-vdW-DF2 relaxation of a slab in our DFT code, 4 runs (90 atoms): 252 to 466 s each on 16 vCPUs (Intel Xeon).", "rev-vdW-DF2 single point on a slab in our DFT code, with a search for lower electronic states, 4 runs (90 to 96 atoms): 73 to 850 s each on 16 vCPUs (AMD EPYC, Intel Xeon).", "a search for a fragment's poses with the learned potential PET-MAD (72 atoms): 202 s on 16 vCPUs (Intel Xeon).", "a search for a step's saddles with the learned potential PET-MAD, 2 runs (72 to 96 atoms): 1,622 to 1,815 s each on 16 vCPUs (AMD EPYC, Intel Xeon).", "a search for a fragment's poses among spectators with the learned potential PET-MAD (96 atoms): 334 s on 16 vCPUs (Intel Xeon).", "rev-vdW-DF2 search for a saddle and its ends in our DFT code, with the learned potential PET-MAD choosing the steps (96 atoms): 860 s on 16 vCPUs (Intel Xeon).", "r²SCAN+rVV10 single point on a slab in our DFT code, with a search for lower electronic states, 2 runs (90 to 96 atoms): 162 to 221 s each on 16 vCPUs (AMD EPYC, Intel Xeon).", "optB88-vdW single point on a slab in our DFT code, with a search for lower electronic states, 2 runs (90 to 96 atoms): 55 to 88 s each on 16 vCPUs (AMD EPYC, Intel Xeon).", "RPBE single point on a slab in our DFT code, with a search for lower electronic states, 2 runs (90 to 96 atoms): 47 to 66 s each on 16 vCPUs (AMD EPYC, Intel Xeon).", "rev-vdW-DF2 force constants of an adsorbate by finite differences in our DFT code (96 atoms): 1,866 s on 16 vCPUs (Intel Xeon)."]}